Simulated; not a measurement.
{"formula": "C10H14Cl4CoN4", "space_group": "C2/c", "property": "effective masses", "method": {"name": "r²SCAN+rVV10 without spin–orbit coupling or phonons, as the bare bands' conductivity masses, averaged over each edge's carriers at 300 K", "program": "The DFT code and BoltzTraP2 26.3.1"}, "notes": ["A carrier's mass is the harmonic mean over directions.", "The distance to the next band is the least at one k-point, among the states within 0.1 eV of the edge.", "A density-of-states mass is that of one band with both spins which would hold as many carriers.", "The moments are held in their order, which a real crystal may have lost at 300 K. Another order, even of nearly the same energy, can halve or double a heavy mass.", "Values are capped at 50 mₑ. A heavier mass is only rough, and the interpolation's noise can make it far too light.", "Coordinates of k are in the reciprocal axes of the conventional cell.", "The remaining notes are on the crystal's structure and ground state.", "Without a U, the gap in r²SCAN+rVV10 of a compound with moments on an open d shell can be several times too narrow.", "r²SCAN+rVV10 can choose the wrong magnetic order, or give one to a crystal that really has none."], "caution": "Some of these results are doubtful; see the notes after them.", "values": {"electron_mass_mₑ": 25, "electron_masses_by_direction_mₑ": {"at 20° from [10−1]": 11, "along b": 48, "at 7° from [101]": "over 50"}, "electron_density_of_states_mass_mₑ": 10, "effective_density_of_conduction_states_at_300_K_per_cm3": 8.2e+20, "conduction_bottom_at": "zone-boundary point k = (0, 1, 0)", "distance_to_the_next_conduction_band_of_its_spin_eV": 0.0, "distance_to_the_conduction_bottom_of_the_other_spin_eV": 0.3, "hole_mass_mₑ": "over 50", "hole_masses_by_direction_mₑ": {"at 17° from a": "over 50", "at 17° from the normal to the ab plane": "over 50", "along b": "over 50"}, "hole_density_of_states_mass_mₑ": 18, "effective_density_of_valence_states_at_300_K_per_cm3": 1.9e+21, "valence_top_at": "zone-boundary point k = (0.5, 0.5, −0.5)", "distance_to_the_next_valence_band_of_its_spin_eV": 0.0, "distance_to_the_valence_top_of_the_other_spin_eV": 0.71}, "structure": {"cell": {"a": 7.995, "b": 14.2, "c": 13.261, "beta": 96.27}, "sites": [["Co", "4e", 0, 0.0417, 0.25], ["C", "8f", 0.0097, 0.2735, 0.4748], ["C", "8f", 0.0127, 0.3301, 0.3913], ["C", "8f", 0.0786, 0.4149, 0.1174], ["C", "8f", 0.085, 0.3009, 0.9465], ["C", "8f", 0.1673, 0.4404, 0.0395], ["N", "8f", 0.0991, 0.2487, 0.8647], ["N", "8f", 0.1679, 0.3844, 0.9568], ["H", "8f", 0.0372, 0.1862, 0.8572], ["H", "8f", 0.0787, 0.2077, 0.482], ["H", "8f", 0.0871, 0.3081, 0.332], ["H", "8f", 0.0808, 0.4606, 0.1827], ["H", "8f", 0.1612, 0.2736, 0.8073], ["H", "8f", 0.2338, 0.408, 0.9], ["H", "8f", 0.2402, 0.5044, 0.0379], ["Cl", "8f", 0.1031, 0.0504, 0.6323], ["Cl", "8f", 0.2227, 0.1331, 0.304]], "relaxed_in": "r²SCAN+rVV10", "starting_structure": "a measured one from the Crystallography Open Database"}, "ground_state": {"method": "r²SCAN+rVV10", "program": "dft", "energy_above_hull_meV_per_atom": 164, "magnetic_order": "ferromagnetic", "kind_of_order_is_decided_in_this_method": false}, "notes_on_the_results": {"notes": ["Electrons, whose edge lies at the zone-boundary point k = (0, 1, 0): 10.9 mₑ at 20° from [10−1], 48.1 along b and 170 at 7° from [101], with a harmonic mean of 25.3. Their density-of-states mass, that of one band with both spins which would hold as many carriers as all their valleys do, is 10.2 mₑ. At the edge's own wavevector, the next band of its spin lies 0.06 eV higher. Among the states within 0.1 eV of the edge, that vertical distance falls to zero. The other spin's edge lies about 0.30 eV higher.", "Holes, whose edge lies at the zone-boundary point k = (0.5, 0.5, −0.5): 190 mₑ at 17° from a, 260 at 17° from the normal to the ab plane and 450 along b, with a harmonic mean of 270. Their density-of-states mass, that of one band with both spins which would hold as many carriers as all their valleys do, is 17.8 mₑ. At the edge's own wavevector, the next band of its spin lies 0.01 eV lower. Among the states within 0.1 eV of the edge, that vertical distance falls to zero. The other spin's edge lies about 0.71 eV lower.", "HSE06 puts the valence top at Γ, so the holes' masses may differ from these.", "HSE06 puts the conduction bottom in the other spin, so the electrons' masses may differ from these.", "The gap of these bands, 2.18 eV, is well under HSE06's, 3.99, but HSE06 can overstate the gaps of such compounds, so either may be the nearer.", "The interpolation failed our checks on a uniform k-mesh of 81 points, so these masses are from one of 245, with any finer points near the band edges.", "The remaining notes are on the crystal's structure and ground state.", "The magnetic order is undecided, since the lowest states are too close to rank with confidence."], "on_the_method": {"known_error": "We have no test on magnets or on crystals of molecules or on bands as narrow as its electrons' and holes', whose masses depend strongly on the functional, and whose real carriers often hop as small polarons."}}, "run_times": {"this_property": ["r²SCAN+rVV10 single point with band energies, 10 runs (66 atoms, 60 k-points, spin-polarised): from 27 s (bands at 1 k-point) to 5.1 min (bands at 320 k-points) on 16 vCPUs, summing to 23 min.", "BoltzTraP2, band interpolation and Boltzmann transport, 2 runs (66 atoms, 15 bands): 4 s (371 irreducible k-points) and 5 s (35 irreducible k-points) on 4 vCPUs (AMD EPYC).", "Together these used 6.1 vCPU-hours."]}}